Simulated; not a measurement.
{"formula": "NaAg2Bi3S6", "space_group": "C2/m", "property": "Bader charges", "method": {"name": "r²SCAN, with Bader's analysis of the density", "program": "our DFT code", "known_error": "In our tests on over 100 crystals, our DFT code's and VASP's mean charges of an element differed by 0.01 e in the median, and by about 0.3 e at most, in perchlorates, where our DFT code's match a calculation with all the electrons."}, "notes": ["Sites are numbered by element in the order of the structure's list, and are given only where an element's atoms differ by 0.05 e or more.", "A Bader charge is not an oxidation state: in a salt it's usually smaller, and in an alloy it also counts how the atoms share the space.", "Our own script averages the atoms' charges, and gives any maximum of the density on a bond between two like atoms of a non-metal or metalloid to those atoms.", "The values leave out spin–orbit coupling.", "The remaining notes are on the crystal's structure and ground state.", "r²SCAN puts Cu's and Ag's filled d levels too high, so such a compound's gap is typically 0.6 to 1.1 eV too narrow, and can close.", "With spin–orbit coupling a gap in r²SCAN is usually too narrow, so it needn't be nearer the real one than the gap without."], "structure": {"cell": {"a": 17.39, "b": 4.029, "c": 7.986, "beta": 102.53}, "sites": [["Na", "2a", 0, 0, 0], ["Ag", "4i", 0.3352, 0, 0.6709], ["Bi", "2c", 0, 0, 0.5], ["Bi", "4i", 0.3323, 0, 0.1701], ["S", "4i", 0.1685, 0, 0.0856], ["S", "4i", 0.1688, 0, 0.5803], ["S", "4i", 0.4987, 0, 0.7455]], "relaxed_in": "r²SCAN", "starting_structure": "a calculated one from the Alexandria database"}, "values": {"mean_charges_e": {"Na": 0.86, "Ag": 0.5, "Bi": 1.35, "S": -0.98}, "charges_of_unlike_sites_e": {"S1": -0.98, "S2": -0.91, "S3": -1.06}, "mean_basin_volumes_Å3": {"Na": 9.0, "Ag": 19.5, "Bi": 21.7, "S": 26.7}}, "ground_state": {"method": "r²SCAN", "program": "our DFT code", "energy_above_hull_meV_per_atom": 11, "magnetic_order": "none"}, "run_times": {"this_property": ["Our DFT code, r²SCAN single point with Bader charges (12 atoms, 162 k-points): 46 s on 4 vCPUs (Intel Xeon)."]}}